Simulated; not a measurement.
{"formula": "MnSn3Te4", "space_group": "Cmmm", "property": "relaxed structure and formation energy", "method": {"name": "r²SCAN+rVV10", "program": "our DFT code", "known_error": "On compounds with a large volume per atom in our tests, it missed measured formation enthalpies by 0.06 eV per atom and volumes by 1.7% on average. Its competing phases and elements may have used one too. Put on one zero, their energies agreed within 0.13 meV per atom in nine of ten, but about one magnetic run in fifty ended in another state."}, "notes": ["A learned potential took the relaxation's first steps, and DFT finished it. No distortion of lower symmetry was looked for, except any that an order of spins or orbitals brings, so the crystal may be unstable against one.", "The values with spin–orbit coupling rest on a further run, with no atom moved and the spins started along c. All the others leave it out. In our tests on six compounds, our DFT code and VASP differed by 0.01 eV per atom on average in the coupling's effect on the formation energy.", "The hull is built from a list of measured and predicted phases of these elements, in the same method. Most of those were relaxed by a learned potential and then loosely by DFT, which in a few left the potential's cell as it was.", "In our tests the cohesive energies of 22 transition metals missed by 0.4 eV per atom on average, and a compound carries its elements' errors in proportion.", "A label such as Sn1 counts that element's sites, in the structure's order.", "The formation energy is relative to antiferromagnetic δ-Mn (lower in r²SCAN+rVV10 than its usual form), grey Sn and trigonal Te.", "Our list of phases has no other structure of this formula, so none was compared.", "r²SCAN+rVV10 can give a metal moments that are too large, or that the real one lacks, and can choose the wrong order."], "caution": "Some of these results are doubtful; see the notes after them.", "structure": {"cell": {"a": 8.782, "b": 12.381, "c": 4.392}, "sites": [["Mn", "2a", 0, 0, 0], ["Sn", "2b", 0.5, 0, 0], ["Sn", "4f", 0.25, 0.25, 0.5], ["Te", "4h", 0.2316, 0, 0.5], ["Te", "4i", 0, 0.239, 0]], "relaxed_in": "r²SCAN+rVV10", "before_relaxation": {"source": "a calculated one from the Alexandria database", "space_group": "Cmmm", "cell": {"a": 8.87, "b": 12.485, "c": 4.422}, "sites": [["Mn", "2a", 0, 0, 0], ["Sn", "2b", 0.5, 0, 0], ["Sn", "4f", 0.25, 0.25, 0.5], ["Te", "4h", 0.229, 0, 0.5], ["Te", "4i", 0, 0.2371, 0]]}}, "values": {"formation_energy_eV_per_atom": -0.317, "energy_above_hull_meV_per_atom": 37, "cohesive_energy_eV_per_atom": 3.3, "band_gap_eV": 0.0, "states_at_fermi_level_per_eV_per_atom": 0.005, "unenhanced_sommerfeld_coefficient_mJ_per_K2_per_mol_of_atoms": 0.013, "density_g_per_cm3": 6.41, "volume_Å3_per_atom": 29.85, "magnetic_order": "antiferromagnetic", "kind_of_order_is_decided_in_this_method": true, "net_moment_μB_per_formula_unit": 0.0, "formation_energy_with_spin_orbit_eV_per_atom": -0.305, "band_gap_with_spin_orbit_eV": 0.0, "states_at_fermi_level_with_spin_orbit_per_eV_per_atom": 0.006, "dimensions_of_bonding": 3, "is_polar": false, "nearest_neighbours_Å": {"Mn–Te": 2.96, "Sn–Te": 3.1}, "neighbours": {"Mn": "6 Te (2 at 2.96 and 4 at 2.99 Å) [MnTe₆ octahedron, angles 86 to 94°]", "Sn1": "6 Te (4 at 3.22 and 2 at 3.23 Å) [SnTe₆ octahedron, angles 86 to 94°]", "Sn2": "6 Te (2 at 3.10 and 4 at 3.11 Å) [SnTe₆ octahedron, angles 85 to 95°]", "Te1": "2 Mn at 2.99 Å and 4 Sn (2 at 3.10 and 2 at 3.22 Å)", "Te2": "1 Mn at 2.96 Å and 5 Sn (4 at 3.11 and 1 at 3.23 Å)"}, "lowest_mixture_of_other_formulas": [{"formula": "SnTe", "space_group": "Fm-3m", "share_of_atoms": 0.75, "formation_energy_eV_per_atom": -0.283, "structure_is_from": "the Materials Project"}, {"formula": "MnTe", "space_group": "P4/nmm", "share_of_atoms": 0.25, "formation_energy_eV_per_atom": -0.568, "structure_is_from": "our own calculations"}], "energy_above_that_mixture_meV_per_atom": 37}, "notes_on_the_results": {"notes": ["The states at the Fermi level are averaged over about 0.1 eV. The mesh of k-points doesn't resolve so few, so they and the Sommerfeld coefficient are only rough.", "Through its 6 Te, Mn shares edges with 2 Mn and 10 Sn, and corners with 6 Sn. Through its 6 Te, Sn1 shares edges with 2 Mn and 10 Sn, and corners with 6 Mn. Through its 6 Te, Sn2 shares edges with 4 Mn and 8 Sn, and corners with 6 Sn (Sn–Te–Sn 174 to 175°).", "The MnTe in the mixture lies 12 meV per atom below its usual form, which is in space group P6_3/mmc (COD 1537607).", "It has no gap, as the valence and conduction bands overlap, by at least 0.14 eV.", "With spin–orbit coupling it has no gap, as the valence and conduction bands overlap by at least 0.16 eV. Without it there is none, as they overlap by at least 0.14 eV. The two overlaps come from different k-points, so a change in them needn't all be the coupling's.", "Its bands, in r²SCAN+rVV10, touch or overlap only slightly, and that functional can close a real gap."]}, "run_times": {"relaxation_and_ground_state": ["The learned potential PET-OMat, first guess at the structure, which DFT may not use (8 atoms): 7 s on 4 vCPUs (AMD EPYC).", "Our DFT code, r²SCAN+rVV10 single point (8 atoms, 54 k-points, spin-polarised): 16 s on 4 vCPUs (AMD EPYC).", "Our DFT code, r²SCAN+rVV10 single point, 9 runs (spin-polarised, light settings): from 9 s (8 atoms, 250 k-points) to 18 s (16 atoms, 128 k-points) on 16 vCPUs (AMD EPYC), summing to 1.9 min.", "Our DFT code, r²SCAN+rVV10 relaxation, 5 runs (spin-polarised): from 14 s (8 atoms, 144 k-points, 5 steps) to 47 s (16 atoms, 216 k-points, 4 steps) on 16 vCPUs (AMD EPYC), summing to 2.7 min.", "Our DFT code, r²SCAN+rVV10 single point with band energies, 2 runs (16 atoms, 216 k-points, spin-polarised): 35 s (bands at 20 k-points) and 59 s (bands at 158 k-points) on 16 vCPUs (AMD EPYC).", "Our DFT code, r²SCAN+rVV10 single point with density of states (16 atoms, 48 k-points, 384-point k-mesh for the density of states, spin-polarised): 53 s on 16 vCPUs (AMD EPYC).", "Our DFT code, r²SCAN+rVV10+SOC single point with density of states (16 atoms, 48 k-points, 384-point k-mesh for the density of states): 19 min on 16 vCPUs (AMD EPYC).", "Our DFT code, r²SCAN+rVV10+SOC single point with band energies (16 atoms, 48 k-points, bands at 10 k-points): 5.4 min on 16 vCPUs (AMD EPYC).", "Together these used 8.5 vCPU-hours."]}}